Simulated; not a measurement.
{"formula": "CsPbI3", "space_group": "Pnma", "property": "an insulator's optical gap, which is its quasiparticle gap less the exciton's binding", "method": {"name": "G₀W₀ with the Bethe–Salpeter equation, starting from the crystal as relaxed in r²SCAN+rVV10", "program": "dft", "as_run": ["Optical gap by G₀W₀ and the Bethe–Salpeter equation, in the DFT code, from r²SCAN's states on its structure from r²SCAN+rVV10. Spin–orbit coupling, phonons and the ions' screening are left out."], "by_quantity": ["optical gap: G₀W₀ and the Bethe–Salpeter equation, for the lowest exciton, which may be dark or indirect"], "in_general": "The lowest singlet exciton's binding energy is taken off G₀W₀'s gap from r²SCAN, which copper can make 1 eV too low. Spin–orbit coupling, phonons and the ions' screening are left out. The result missed 45 measured optical gaps above 3 eV by 0.4 eV on average, against HSE06's 0.8. It was 0.3 eV too high in d⁰ and f⁰ oxides under 5 eV, probably partly because our basis is incomplete, and averaged 0.3 too low above 5 eV. The DFT code calculates the quasiparticle levels and solves the equation. Our own scripts extrapolate both in k-points and basis, subtract the binding from the gap, and use the Wannier–Mott formula for an exciton that is too wide.", "caveats": ["No parameter was fitted to measurement, but r²SCAN is G₀W₀'s usual start here because it came nearest to measured gaps in tests, which may have included this crystal.", "Two forms have this group. This is the yellow one, and the black perovskite is calculated apart."]}, "notes": ["Optical gap by G₀W₀ and the Bethe–Salpeter equation, in the DFT code, from r²SCAN's states on its structure from r²SCAN+rVV10. Spin–orbit coupling, phonons and the ions' screening are left out."], "caution": "Some of these results are doubtful; see the notes after them.", "values": {"optical_gap_by_G₀W₀_and_the_Bethe–Salpeter_equation_in_eV": 3.58, "energy_of_the_lowest_direct_exciton_by_G₀W₀_and_the_Bethe–Salpeter_equation_in_eV": 3.63, "excess_of_the_least_direct_gap_over_the_band_gap_by_G₀W₀_before_the_exciton_in_eV": 0.06, "binding_energy_of_the_exciton_that_the_optical_gap_counts_in_eV": 0.41, "band_gap_by_G₀W₀_before_the_exciton_in_eV": 3.99, "is_found_to_have_a_dark_or_weak_lowest_exciton_with_no_bright_line_within_0.4_eV_(counted_as_no_if_its_brightness_isn't_calculated)": false}, "structure": {"cell": {"a": 10.448, "b": 4.789, "c": 17.746}, "sites": [["Cs", "4c", 0.0836, 0.25, 0.1715], ["Pb", "4c", 0.3396, 0.25, 0.9391], ["I", "4c", 0.1999, 0.25, 0.7862], ["I", "4c", 0.3385, 0.25, 0.5022], ["I", "4c", 0.4669, 0.25, 0.1142]], "relaxed_in": "r²SCAN+rVV10", "starting_structure": "a measured one from the Crystallography Open Database"}, "notes_on_the_results": {"notes": ["Band gap by G₀W₀: 3.99 eV, indirect, from a point near k = (0, 0.17, 0) to the zone-boundary point k = (0.5, 0, 0). The least direct gap is 4.04 eV, at a point near k = (0.39, 0, 0). Other k-points, in another valley or along a flat band, lie so near an edge in energy that whether the gap is direct is too close to tell. Taken at face value, the valence band is 0.04 eV lower at a point near k = (0.27, 0, 0) than at a point near k = (0, 0.17, 0). Here k is in the reciprocal axes of the conventional cell.", "On r²SCAN's bands, all moved by one shift, the equation binds the lowest singlet exciton by 0.42 eV below the least direct gap, with an electronic permittivity of 4.03 in the random-phase approximation, after numerical corrections to the 0.49 and 0.41 eV that meshes of 10 and 36 k-points give. On G₀W₀'s own levels, by a run on a coarse mesh, that becomes 0.41 eV.", "Whether the lowest singlet is bright is not settled, since a finer mesh or more bands may change the order of the lowest levels.", "Optical gap: 3.58 eV, with a numerical error of about 0.10 eV. The binding energy is taken off the band gap, which lies a little under the least direct one. Even the finer mesh leaves the exciton little room along one direction, so the binding may be too strong by more than the numerical error allows for.", "Spin–orbit coupling narrows r²SCAN's gap by 0.70 eV, which isn't included."], "on_the_method": {"caveats": ["The binding energy is taken off the band gap, which lies a little under the least direct one. Even the finer mesh leaves the exciton little room along one direction, so the binding may be too strong by more than the numerical error allows for."], "uncertainty_of_the_calculation": {"optical gap": "0.1 eV"}}}, "run_times": {"this_calculation": ["G₀W₀@r²SCAN quasiparticle energies with their ground state, 3 runs (20 atoms): from 64 s (4 k-points, 2,164 bands, 100 eV screening cutoff) to 5.9 min (2 k-points, 2,333 bands, 105 eV screening cutoff) on 16 vCPUs (Intel Xeon), summing to 8.7 min.", "G₀W₀@r²SCAN quasiparticle energies with their ground state, 4 runs (20 atoms): from 61 s (8 k-points, 2,164 bands, 100 eV screening cutoff) to 8.8 min (2 k-points, 8,617 bands, 260 eV screening cutoff) on 60 vCPUs (AMD EPYC), summing to 17 min.", "r²SCAN+rVV10 single point with band energies (20 atoms, 12 k-points, bands at 2 k-points): 23 s on 4 vCPUs (AMD EPYC).", "r²SCAN+rVV10 single point with band energies (20 atoms, 12 k-points, bands at 8 k-points): 17 s on 16 vCPUs (Intel Xeon).", "r²SCAN single point (20 atoms, 12 k-points): 16 s on 4 vCPUs (AMD EPYC).", "r²SCAN single point (20 atoms, 48 k-points): 11 s on 16 vCPUs (AMD EPYC).", "r²SCAN single point with band energies, 6 runs (20 atoms): from 9 s (12 k-points, bands at 14 k-points) to 35 s (12 k-points, bands at 24 k-points) on 16 vCPUs, summing to 2.2 min.", "r²SCAN single point with band energies (20 atoms, 12 k-points, bands at 4 k-points): 20 s on 4 vCPUs (AMD EPYC).", "r²SCAN DFPT permittivity and Born charges with their ground state (20 atoms, 36 k-points, 288-point k-mesh for the field's response in a reduced basis): 11 min on 16 vCPUs (AMD EPYC).", "BSE@r²SCAN singlet and triplet excitons with their ground state and RPA screening, 4 runs (20 atoms, 30 valence and 12 conduction bands, 713 empty bands in the screening, 50 eV screening cutoff): from 1.9 min (8 k-points) to 49 min (36 k-points) on 16 vCPUs, summing to 62 min.", "BSE@r²SCAN singlet and triplet excitons with their ground state and RPA screening (20 atoms, 8 k-points, 52 valence and 47 conduction bands, 2,327 empty bands in the screening, 110 eV screening cutoff): 24 min on 32 vCPUs (Intel Xeon).", "BSE@G₀W₀@r²SCAN singlet exciton with its quasiparticle energies and ground state (20 atoms, 10 k-points, 30 valence and 12 conduction bands, 2,016 empty bands in the screening, 100 eV screening cutoff): 49 min on 16 vCPUs (AMD EPYC).", "r²SCAN+SOC single point with band energies (20 atoms, 12 k-points, with a search for the band edges over many further k-points): 72 s on 16 vCPUs (Intel Xeon).", "Together these used 66 vCPU-hours."]}}